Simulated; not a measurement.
{"formula": "BaAu2Sn2", "space_group": "P4/nmm", "property": "relaxed structure and formation energy", "method": {"name": "r²SCAN", "program": "dft", "known_error": "On alloys and other crystals with few anions or none in our tests, it missed measured formation enthalpies by 0.05 eV per atom and volumes by 1.5% on average. Its competing phases and elements may have used one too. Put on one zero, their energies agreed within 0.13 meV per atom in nine of ten, but about one magnetic run in fifty ended in another state."}, "notes": ["A learned potential took the relaxation's first steps, and DFT finished it. No distortion of lower symmetry was looked for, except any that an order of spins or orbitals brings, so the crystal may be unstable against one.", "The values with spin–orbit coupling rest on a further run, with no atom moved. All the others leave it out.", "The hull is built from a list of measured and predicted phases of these elements, in the same method. Most of those were relaxed by a learned potential and then loosely by DFT, which in a few left the potential's cell as it was.", "In our tests the cohesive energies of 22 transition metals missed by 0.4 eV per atom on average, and a compound carries its elements' errors in proportion.", "The states at the Fermi level are averaged over about 0.1 eV.", "A label such as Au1 counts that element's sites, in the structure's order.", "The formation energy is relative to bcc Ba, fcc Au and grey Sn.", "r²SCAN puts grey tin, the reference for Sn, about 0.1 eV per atom too far below white tin, the metal (against the real difference in Mehl et al., arXiv:2010.07168). So a metal's formation energy can be about 0.1 eV too high for each Sn atom, as our fit to measured intermetallics also finds, with a wide scatter. That changes its energy above the hull only where elemental Sn is a competing phase."], "caution": "Some of these results are doubtful; see the notes after them.", "structure": {"origin_choice": 2, "cell": {"a": 4.844, "c": 11.214}, "sites": [["Ba", "2c", 0.25, 0.25, 0.2421], ["Au", "2a", 0.75, 0.25, 0], ["Au", "2c", 0.25, 0.25, 0.6303], ["Sn", "2b", 0.75, 0.25, 0.5], ["Sn", "2c", 0.25, 0.25, 0.876]], "relaxed_in": "r²SCAN", "before_relaxation": {"source": "a measured one from the Crystallography Open Database", "space_group": "P4/nmm", "origin_choice": 2, "cell": {"a": 4.793, "c": 11.213}, "sites": [["Ba", "2c", 0.25, 0.25, 0.2443], ["Au", "2a", 0.75, 0.25, 0], ["Au", "2c", 0.25, 0.25, 0.6321], ["Sn", "2b", 0.75, 0.25, 0.5], ["Sn", "2c", 0.25, 0.25, 0.8756]]}}, "values": {"formation_energy_eV_per_atom": -0.64, "energy_above_hull_meV_per_atom": 0, "cohesive_energy_eV_per_atom": 3.72, "band_gap_eV": 0.0, "states_at_fermi_level_per_eV_per_atom": 0.43, "unenhanced_sommerfeld_coefficient_mJ_per_K2_per_mol_of_atoms": 1.0, "density_g_per_cm3": 9.7, "volume_Å3_per_atom": 26.32, "magnetic_order": "none", "formation_energy_with_spin_orbit_eV_per_atom": -0.647, "band_gap_with_spin_orbit_eV": 0.0, "states_at_fermi_level_with_spin_orbit_per_eV_per_atom": 0.44, "dimensions_of_bonding": 3, "is_polar": false, "nearest_neighbours_Å": {"Au–Sn": 2.76, "Ba–Au": 3.64}, "neighbours": {"Ba": "8 Au (4 at 3.64 and 4 at 3.71 Å) and 8 Sn (4 at 3.67 and 4 at 3.77 Å) [1 more Sn at 4.11 Å]", "Au1": "4 Sn at 2.79 Å, 4 Au at 3.43 Å and 4 Ba at 3.64 Å", "Au2": "5 Sn (1 at 2.76 and 4 at 2.83 Å) and 4 Ba at 3.71 Å", "Sn1": "4 Au at 2.83 Å, 4 Sn at 3.43 Å and 4 Ba at 3.77 Å [distorted cuboctahedron]", "Sn2": "5 Au (1 at 2.76 and 4 at 2.79 Å) and 4 Ba at 3.67 Å [1 more Ba at 4.11 Å]"}, "lowest_mixture_of_other_formulas": [{"formula": "Ba2Au3Sn5", "space_group": "Ibam", "share_of_atoms": 0.5, "formation_energy_eV_per_atom": -0.599, "structure_is_from": "Alexandria"}, {"formula": "Ba2Au5Sn3", "space_group": "Ibam", "share_of_atoms": 0.5, "formation_energy_eV_per_atom": -0.607, "structure_is_from": "Alexandria"}], "energy_above_that_mixture_meV_per_atom": -36}, "measured": ["Measured at an unlisted temperature: a = 4.793 Å and c = 11.213 Å (Lin et al., Inorganic Chemistry, 2014; COD 4338536). The relaxed volume is 2.1% larger. In the measured cell, the relaxed fractional coordinates put every atom within 0.03 Å of its measured place.", "Measured: volume 25.76 Å³/atom (273 K, diffraction)."], "notes_on_the_results": {"notes": ["Learned potentials relaxed some other structures of this formula and put them higher, and DFT didn't calculate them, so one may still be lower. The nearest is in space group I4/mmm, and is estimated to lie about 35 meV per atom higher.", "The relaxed crystal is itself among the listed phases, and the Materials Project or the COD lists a sample in its space group.", "No lower state came from starting with parallel spins."]}, "run_times": {"relaxation_and_ground_state": ["r²SCAN single point, 5 runs (10 atoms): from 10 s (128 k-points, light settings) to 26 s (300 k-points) on 4 vCPUs, summing to 80 s.", "r²SCAN relaxation (10 atoms, 144 k-points, 4 steps): 9 s on 16 vCPUs (AMD EPYC).", "r²SCAN single point with band energies (10 atoms, 192 k-points, bands at 104 k-points): 11 s on 16 vCPUs (AMD EPYC).", "r²SCAN single point with density of states (10 atoms, 72 k-points, 576-point k-mesh for the density of states): 17 s on 4 vCPUs (AMD EPYC).", "r²SCAN+SOC single point with density of states (10 atoms, 72 k-points, 576-point k-mesh for the density of states): 24 s on 16 vCPUs (AMD EPYC).", "Together these used 18 vCPU-minutes."]}}